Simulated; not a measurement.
{"formula": "La4Co3Cu", "space_group": "Pmm2", "property": "plasma frequency and Fermi velocity", "method": {"name": "r²SCAN", "program": "The DFT code and BoltzTraP2 26.3.1", "known_error": "In our tests on 28 metals, its plasma frequencies missed the measured ones by 13% in the median and were mostly too high, most of all in the magnets Fe and FeSn, at 1.7 and 2.6 times the measured."}, "notes": ["BoltzTraP2 interpolated the bands from 1744 irreducible k-points. The sums over the Fermi surface are at 300 K, without spin–orbit coupling. The plasma frequency is Drude's, unscreened. All electrons are taken to have one mean free path λ, which isn't calculated. Correlations that make electrons heavier are left out.", "These are the figures of the magnetic order that is given, and can change much with that order.", "The remaining notes are on the crystal's structure and ground state.", "r²SCAN puts the magnetic metals Cr, Fe and Co too low in energy beside many of their compounds, so one that has been made can seem unstable, most of all where that element is among its competing phases.", "r²SCAN can give a metal moments that are too large, or that the real one lacks, and can choose the wrong order."], "structure": {"cell": {"a": 4.655, "b": 4.65, "c": 8.479}, "sites": [["La", "1a", 0, 0, 0], ["La", "1b", 0, 0.5, 0.3245], ["La", "1c", 0.5, 0, 0.4751], ["La", "1d", 0.5, 0.5, 0.7994], ["Co", "1a", 0, 0, 0.6674], ["Co", "1b", 0, 0.5, 0.6397], ["Co", "1c", 0.5, 0, 0.1911], ["Cu", "1d", 0.5, 0.5, 0.131]], "relaxed_in": "r²SCAN", "starting_structure": "a calculated one from the Alexandria database"}, "values": {"plasma_frequency_eV": 2.27, "rms_fermi_velocity_1e5_m_per_s": 2.23, "resistivity_times_mean_free_path_1e-16_ohm_m2": 23.9, "lowest_plasma_frequency_eV": 1.55, "highest_plasma_frequency_eV": 3.25, "resistivity_times_mean_free_path_along_best_axis_1e-16_ohm_m2": 12.7, "resistivity_times_mean_free_path_along_worst_axis_1e-16_ohm_m2": 43.5}, "ground_state": {"method": "r²SCAN", "program": "dft", "energy_above_hull_meV_per_atom": 82, "magnetic_order": "antiferromagnetic"}, "notes_on_the_results": {"notes": ["The plasma frequency is 3.25 eV along b, 1.55 along a and 1.55 along c, with a root mean square of 2.27. On their own k-mesh, these sums have 0.90 states per eV and atom at the Fermi level.", "The resistivity times λ is 12.7 × 10⁻¹⁶ Ω m² along b, 41.9 along c and 43.5 along a, with a harmonic mean of 23.9."]}, "run_times": {"this_property": ["r²SCAN single point with band energies, 14 runs (16 atoms, 270 k-points, spin-polarised): from 1.8 min (bands at 46 k-points) to 4.9 min (bands at 320 k-points) on 16 vCPUs (AMD EPYC), summing to 47 min.", "BoltzTraP2, band interpolation and Boltzmann transport, 5 runs (16 atoms, 22 bands): from 4 s (46 irreducible k-points) to 24 s (1,744 irreducible k-points) on 4 vCPUs (AMD EPYC), summing to 44 s.", "Together these used 13 vCPU-hours."]}}